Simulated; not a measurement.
{"formula": "Ta3Te2Se4", "space_group": "P-6m2", "property": "electric field gradients and quadrupole couplings", "method": {"name": "r²SCAN+rVV10", "program": "dft", "known_error": "In our tests on 74 crystals, none a known magnet or with a U, 83 quadrupole couplings lay typically 10% from the measured ones, but small ones can be far off, and in four salts with nearly degenerate d orbitals Fe's Mössbauer splittings were mostly 1.6 to 3 times too large."}, "notes": ["The gradients are for atoms at rest. Vzz is the tensor's principal value of largest size. A coupling is the size of eQVzz/h, for the isotope's tabulated quadrupole moment Q (Stone, IAEA, INDC(NDS)-0833, 2021). A site's number counts its element's sites in the structure's order.", "Spin–orbit coupling is left out, which can move the gradients at and beside Ta and Te. In our tests it moved some heavy elements' by next to nothing, and Bi's in Bi₂Se₃ by over half.", "The gradients are those of the magnetic state, whose order, uneven filling of the orbitals or slight distortion can give a site a gradient or an asymmetry that the structure's symmetry forbids. Where it makes a site's atoms differ, the largest is given. An NQR line leaves out the hyperfine field of that order, which would split it.", "The remaining notes are on the crystal's structure and ground state.", "The magnetic orders were compared without spin–orbit coupling, which is strong on Ta, and can change which is lowest.", "r²SCAN+rVV10 can give a metal moments that are too large, or that the real one lacks, and can choose the wrong order."], "caution": "Some of these results are doubtful; see the notes after them.", "structure": {"cell": {"a": 3.521, "c": 20.684}, "sites": [["Ta", "1a", 0, 0, 0], ["Ta", "2h", "1/3", "2/3", 0.3305], ["Te", "2h", "1/3", "2/3", 0.091], ["Se", "2g", 0, 0, 0.2509], ["Se", "2g", 0, 0, 0.41]], "relaxed_in": "r²SCAN+rVV10", "starting_structure": "a calculated one from the Alexandria database"}, "values": {"sites": {"Ta1": {"Vzz_1e21_V_per_m2": -19.7, "asymmetry": 0.0, "Vzz_axis": "along c", "isotope": "181Ta", "quadrupole_coupling_size_MHz": 1507, "highest_NQR_line_MHz": 323}, "Ta2": {"Vzz_1e21_V_per_m2": -17.2, "asymmetry": 0.0, "Vzz_axis": "along c", "isotope": "181Ta", "quadrupole_coupling_size_MHz": 1316, "highest_NQR_line_MHz": 282}, "Te": {"Vzz_1e21_V_per_m2": -11.3, "asymmetry": 0.0}, "Se1": {"Vzz_1e21_V_per_m2": -6.74, "asymmetry": 0.0}, "Se2": {"Vzz_1e21_V_per_m2": -7.42, "asymmetry": 0.0}}}, "ground_state": {"method": "r²SCAN+rVV10", "program": "dft", "energy_above_hull_meV_per_atom": 45, "magnetic_order": "ferromagnetic", "kind_of_order_is_decided_in_this_method": false}, "notes_on_the_results": {"notes": ["By Löwdin's projections, Ta1's d orbitals hold 4.14 electrons, and dxy + dx²−y² − (dxz + dyz)/2 − dz² is −0.11, with z along the axis of Vzz; Ta2's d orbitals hold 3.83 electrons, and dxy + dx²−y² − (dxz + dyz)/2 − dz² is −0.01, with z along the axis of Vzz. These counts move charge from anions to cations, so they compare only between sites with like neighbours, and to about 0.03 electron. A positive imbalance makes Vzz more positive, but uneven p orbitals, which aren't counted, often outweigh it.", "At Te, Se1 and Se2, a coarser mesh of k-points may change the gradient by up to a quarter, or by 0.04 × 10²¹ V/m² where it is small.", "The remaining notes are on the crystal's structure and ground state.", "The crystal lies 45 meV per atom above another structure of this formula, one from our own calculations in space group C2/m.", "The magnetic order is undecided, since the lowest states are too close to rank with confidence.", "Spin–orbit coupling takes the ground state's density of states at the Fermi level from 0.47 to 0.66 per eV per atom. So large a change may come from a sharp peak, and is then unreliable."]}, "run_times": {"this_property": ["r²SCAN+rVV10 single point with electric field gradients, 2 runs (9 atoms, spin-polarised): 46 s (972 k-points) and 2.2 min (2,116 k-points) on 16 vCPUs (AMD EPYC).", "r²SCAN+rVV10 single point (9 atoms, 784 k-points, spin-polarised): 60 s on 16 vCPUs (AMD EPYC).", "Together these used 64 vCPU-minutes."]}}